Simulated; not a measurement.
{"formula": "CaYGa2", "space_group": "Amm2", "property": "plasma frequency and Fermi velocity", "method": {"name": "r²SCAN", "program": "The DFT code and BoltzTraP2 26.3.1", "known_error": "In our tests on 28 metals, its plasma frequencies missed the measured ones by 13% in the median and were mostly too high, most of all in the magnets Fe and FeSn, at 1.7 and 2.6 times the measured."}, "notes": ["BoltzTraP2 interpolated the bands from 808 irreducible k-points. The sums over the Fermi surface are at 300 K, without spin–orbit coupling. The plasma frequency is Drude's, unscreened. All electrons are taken to have one mean free path λ, which isn't calculated. Correlations that make electrons heavier are left out."], "structure": {"cell": {"a": 4.156, "b": 4.341, "c": 11.03}, "sites": [["Ca", "2a", 0, 0, 0], ["Y", "2b", 0.5, 0, 0.2785], ["Ga", "2a", 0, 0, 0.7152], ["Ga", "2b", 0.5, 0, 0.5728]], "relaxed_in": "r²SCAN", "starting_structure": "a calculated one from the Open Quantum Materials Database"}, "values": {"plasma_frequency_eV": 2.55, "rms_fermi_velocity_1e5_m_per_s": 3.98, "resistivity_times_mean_free_path_1e-16_ohm_m2": 32.6, "lowest_plasma_frequency_eV": 1.17, "highest_plasma_frequency_eV": 3.52, "resistivity_times_mean_free_path_along_best_axis_1e-16_ohm_m2": 16.4, "resistivity_times_mean_free_path_along_worst_axis_1e-16_ohm_m2": 115}, "ground_state": {"method": "r²SCAN", "program": "dft", "energy_above_hull_meV_per_atom": 23, "magnetic_order": "none"}, "notes_on_the_results": {"notes": ["The plasma frequency is 3.52 eV along b, 2.40 along a and 1.17 along c, with a root mean square of 2.55. On their own k-mesh, these sums have 0.39 states per eV and atom at the Fermi level.", "The resistivity times λ is 16.4 × 10⁻¹⁶ Ω m² along b, 44.9 along a and 115 along c, with a harmonic mean of 32.6."]}, "run_times": {"this_property": ["r²SCAN single point with band energies, 4 runs (4 atoms, 480 k-points): from 12 s (bands at 150 k-points) to 27 s (bands at 320 k-points) on 4 vCPUs (AMD EPYC), summing to 79 s.", "r²SCAN single point with band energies (4 atoms, 480 k-points, bands at 808 k-points): 12 s on 16 vCPUs (AMD EPYC).", "BoltzTraP2, band interpolation and Boltzmann transport, 3 runs (4 atoms, 5 bands): from 4 s (347 irreducible k-points) to 8 s (808 irreducible k-points) on 4 vCPUs (AMD EPYC), summing to 17 s.", "Together these used 9.6 vCPU-minutes."]}}